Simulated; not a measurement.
{"formula": "ZrW2O8", "space_group": "Pmn2_1", "property": "relaxed structure and formation energy", "method": {"name": "r²SCAN", "program": "dft", "known_error": "On oxides and halides in our tests, it missed measured formation enthalpies by 0.07 eV per atom and volumes by 1% on average. Its competing phases and elements may have used any of our builds. Put on one zero, their energies agreed within 0.13 meV per atom in nine of ten, but about one magnetic run in fifty ended in another state."}, "notes": ["A learned potential took the relaxation's first steps, and DFT finished it. No distortion of lower symmetry was looked for, except any that an order of spins or orbitals brings, so the crystal may be unstable against one.", "The values with spin–orbit coupling rest on a further run, with no atom moved. All the others leave it out.", "The hull is built from a list of measured and predicted phases of these elements, in the same method. Most of those were relaxed by a learned potential and then loosely by DFT, which in a few left the potential's cell as it was.", "In our tests the cohesive energies of 22 transition metals missed by 0.4 eV per atom on average, and a compound carries its elements' errors in proportion.", "A label such as W1 counts that element's sites, in the structure's order.", "The formation energy is relative to ω-Zr (lower in r²SCAN than its usual form), bcc W and O₂ molecules.", "In a wide-gap oxide of Ti, V, Nb, Ta, Mo or W, the gap in r²SCAN is typically 0 to 15% below the measured edge of absorption, by our tests."], "values": {"formation_energy_eV_per_atom": -2.657, "energy_above_hull_meV_per_atom": 46, "cohesive_energy_eV_per_atom": 6.69, "band_gap_eV": 3.92, "gap_is_direct": false, "least_direct_gap_eV": 4.1, "density_g_per_cm3": 4.89, "volume_Å3_per_atom": 18.11, "magnetic_order": "none", "formation_energy_with_spin_orbit_eV_per_atom": -2.647, "band_gap_with_spin_orbit_eV": 3.9, "least_direct_gap_with_spin_orbit_eV": 4.08, "dimensions_of_bonding": 3, "is_polar": true, "nearest_neighbours_Å": {"W–O": 1.71, "Zr–O": 2.04}, "neighbours": {"Zr": "6 O at 2.04 to 2.12 Å [ZrO₆ octahedron]", "W1": "4 O (1 at 1.74, 1 at 1.78 and 2 at 1.79 Å) [WO₄ tetrahedron]", "W2": "5 O (4 at 1.71 to 1.83 and 1 at 2.39 Å)", "O1, O3, O5 and O6": "1 W at 1.78 to 1.83 Å and 1 Zr at 2.04 to 2.12 Å (W–O–Zr 150 to 172°)", "O2": "2 W at 1.74 and 2.39 Å (171° apart)", "O4": "1 W at 1.71 Å"}, "shortest_distances_of_other_pairs_Å": {"Zr–W": 3.74}, "lowest_mixture_of_other_formulas": [{"formula": "WO3", "space_group": "Pbcn", "share_of_atoms": 0.727, "formation_energy_eV_per_atom": -2.313, "structure_is_from": "the Materials Project"}, {"formula": "ZrO2", "space_group": "P2_1/c", "share_of_atoms": 0.273, "formation_energy_eV_per_atom": -3.742, "structure_is_from": "the Materials Project"}], "energy_above_that_mixture_meV_per_atom": 46}, "measured": ["Measured on Zr(WO4)2 (P213): band gap 4.0 eV.", "Measured on ZrW2O8 (P213): band gap 4.0 eV (powder).", "Measured on ZrW2O8 (P213): density 5.072 g/cm³.", "Measured on ZrW2O8 (P213): density 5.08 g/cm³.", "Measured on Zr(WO4)2 (P213): optical gap 4.0 eV (at an unstated temperature).", "Measured on ZrW2O8 (P213): volume 17.44 Å³/atom (diffraction)."], "structure": {"cell": {"a": 5.931, "b": 7.301, "c": 9.2}, "sites": [["Zr", "2a", 0, 0.2382, 0], ["W", "2a", 0, 0.0837, 0.4043], ["W", "2a", 0, 0.5363, 0.67], ["O", "2a", 0, 0.1288, 0.2139], ["O", "2a", 0, 0.2867, 0.5027], ["O", "2a", 0, 0.3404, 0.7933], ["O", "2a", 0, 0.7151, 0.7906], ["O", "4b", 0.2433, 0.4191, 0.0697], ["O", "4b", 0.2427, 0.9506, 0.4508]], "relaxed_in": "r²SCAN", "before_relaxation": {"source": "a guess, made by putting other elements into another crystal's structure, and relaxing or resizing it with learned potentials", "space_group": "Pmn2_1", "cell": {"a": 5.918, "b": 7.325, "c": 9.192}, "sites": [["Zr", "2a", 0, 0.2389, 0], ["W", "2a", 0, 0.0825, 0.4031], ["W", "2a", 0, 0.5345, 0.6679], ["O", "2a", 0, 0.1258, 0.2122], ["O", "2a", 0, 0.2859, 0.5006], ["O", "2a", 0, 0.3414, 0.793], ["O", "2a", 0, 0.7158, 0.7856], ["O", "4b", 0.2424, 0.4216, 0.0677], ["O", "4b", 0.2438, 0.9507, 0.4495]]}}, "notes_on_the_results": {"notes": ["Through its 6 O, Zr shares corners with 6 W. Through its 4 O, W1 shares corners with 3 Zr and 1 W (W–O–W 171°). Through its 5 O, W2 shares corners with 3 Zr and 1 W (W–O–W 171°).", "Another structure of this formula, one built by analogy with a form of ZrMo₂O₈, in space group C2/m, lies 4 meV per atom below the crystal, which counts as a tie, and its volume is about 13% smaller.", "Another structure of this formula, a measured one (COD 1000396) in space group P2_13, lies 1 meV per atom above the crystal, which counts as a tie, and its volume is about 2% smaller.", "The relaxed crystal is itself among the listed phases, one built by analogy with a form of ZrMo₂O₈.", "No moments survive from a start with parallel spins.", "The band gap is indirect, from the zone-boundary point k = (0.5, 0, 0.5) to the zone-boundary point k = (0, 0.5, 0). The least direct gap lies at the zone-boundary point k = (0, 0.5, 0). Here k is in the reciprocal axes of the conventional cell."]}, "run_times": {"relaxation_and_ground_state": ["The learned potential PET-MAD, first guess at the structure, which DFT may not use (22 atoms): 16 s on 4 vCPUs (AMD EPYC).", "r²SCAN single point, 3 runs (22 atoms): from 20 s (24 k-points) to 47 s (96 k-points) on 4 vCPUs (AMD EPYC), summing to 99 s.", "r²SCAN relaxation (22 atoms, 24 k-points, 7 steps): 15 s on 16 vCPUs (AMD EPYC).", "r²SCAN single point with band energies (22 atoms, 24 k-points, bands at 58 k-points): 17 s on 16 vCPUs (AMD EPYC).", "r²SCAN single point with band energies, 2 runs (22 atoms, 24 k-points): 22 s (bands at 7 k-points) and 28 s (bands at 15 k-points) on 4 vCPUs (AMD EPYC).", "r²SCAN+SOC single point with band energies (22 atoms, 24 k-points, bands at 13 k-points): 34 s on 16 vCPUs (AMD EPYC).", "Together these used 29 vCPU-minutes."]}}